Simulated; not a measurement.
{"formula": "MoS2", "space_group": "P6_3/mmc", "property": "one free layer's structure and bands, and the energy to peel it off the crystal", "method": {"name": "r²SCAN+rVV10, with HSE06 for the gap that is marked so", "program": "dft", "known_error": "In our tests its exfoliation energies lay within the wide scatter of measurements for three crystals and 35% under the one measurement for a fourth, the gaps of 11 monolayers were on average a fifth narrower than tunnelling spectra give on a substrate (which itself narrows them), and the ionisation energies of three dichalcogenides were within 0.15 eV of the usual values on a substrate, so that with the narrow gaps their affinities came out 0.4 to 0.6 eV too large, while wide-gap BN's ionisation energy was 1.5 eV too small. Those tests were all without HSE06."}, "notes": ["The layer's values leave out spin–orbit coupling.", "The shortest contact between the crystal's layers is S–S.", "The layer was relaxed with about 14 Å of vacuum between its images, keeping its symmetry, and wasn't tested for distortions or unstable vibrations. Its cell is converged to about 0.3% by its stress, with any steps made between relaxations in fixed cells.", "The space group and the ground state are the bulk crystal's, as are the sizes of the errors in the later notes, though their warnings about the method hold for the layer too.", "The remaining notes are on the crystal's structure and ground state.", "A crystal with this formula and space group has been made, but this one began from another, predicted structure, and needn't have the same arrangement of atoms.", "The gap in r²SCAN+rVV10 is typically 20 to 30% too narrow, by our tests."], "caution": "Some of these results are doubtful; see the notes after them.", "values": {"exfoliation_energy_meV_per_Å2": 14.6, "exfoliation_energy_meV_per_atom": 42, "exfoliation_energy_from_a_better_stacking_meV_per_Å2": 22.8, "layer_band_gap_eV": 1.78, "layer_gap_is_direct": null, "layer_least_direct_gap_eV": 1.81, "layer_least_direct_gap_at": "K", "layer_band_gap_hse06_eV": 2.16, "layer_ionisation_energy_eV": 6.17, "layer_electron_affinity_eV": 4.39, "layer_magnetic_order": "none", "layer_thickness_between_outermost_nuclei_Å": 3.11, "layer_strain_when_freed_percent": 0.0, "layer_spacing_in_the_crystal_Å": 6.78, "shortest_contact_between_layers_Å": 3.67}, "structure": {"free_layer": {"layer_group_in_its_standard_setting": "p-6m2", "cell": {"a": 3.171, "b": 3.171, "gamma": 120.0}, "columns": ["element", "x", "y", "height_Å"], "atoms": [["Mo", 0.6667, 0.3333, 0.0], ["S", 0.0, 0.0, -1.556], ["S", 0.0, 0.0, 1.556]], "relaxed_in": "r²SCAN+rVV10"}, "bulk_crystal": {"cell": {"a": 3.171, "c": 13.567}, "sites": [["Mo", "2c", "1/3", "2/3", 0.25], ["S", "4e", 0, 0, 0.1353]], "relaxed_in": "r²SCAN+rVV10", "starting_structure": "a calculated one from the Alexandria database"}}, "ground_state": {"method": "r²SCAN+rVV10", "program": "dft", "energy_above_hull_meV_per_atom": 24, "magnetic_order": "none"}, "notes_on_the_results": {"notes": ["By an estimate from runs of rigid layers, the crystal would gain 8.2 meV/Å² by sliding its layers to another stacking.", "The layer's gap comes out indirect, with its valence top at Γ and its conduction bottom at K, but by under 0.1 eV, too little for the method to settle.", "In HSE06, by the DFT code, at the same positions and without spin–orbit coupling, the layer's gap is 2.16 eV, direct or nearly so. The crystal's gap in HSE06 is 1.75 eV.", "The remaining notes are on the crystal's structure and ground state.", "The crystal lies 24 meV per atom above another structure of this formula, a measured one (COD 1531960) in space group P6_3/mmc too but with its atoms arranged differently."]}, "run_times": {"this_property": ["r²SCAN+rVV10 single point, 25 runs: from 3 s to 11 s (both of those: 6 atoms, 98 k-points) on 4 vCPUs, summing to 2.6 min.", "r²SCAN+rVV10 relaxation in a fixed cell, 2 runs (3 atoms, 49 k-points, cell with vacuum): 5 s (2 steps) and 11 s (4 steps) on 4 vCPUs.", "r²SCAN+rVV10 single point with band energies, 2 runs (3 atoms, 49 k-points, cell with vacuum): 5 s (bands at 15 k-points) and 8 s (bands at 67 k-points) on 4 vCPUs (AMD EPYC).", "HSE06 single point with band energies, 2 runs: 9 s (6 atoms, 162 k-points, bands at 1 k-point) and 12 s (3 atoms, 98 k-points, bands at 4 k-points, cell with vacuum) on 16 vCPUs (AMD EPYC).", "Together these used 18 vCPU-minutes."]}}